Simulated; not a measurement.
{"formula": "VIrGe", "space_group": "F-43m", "property": "piezoelectric response", "method": {"name": "r²SCAN, from the Berry phases and stresses of strained cells, the Born charges and the vibrations at Γ, at 0 K", "program": "dft", "known_error": "In our tests of r²SCAN on three crystals like wurtzite, d₃₃ was 2 to 20% from the measured one, and a soft crystal's coefficients, or those whose electrons' and atoms' parts largely cancel, can be much further off."}, "notes": ["The coefficients are the independent ones of one domain, in Voigt's notation, with x along a and y in the plane of a and b. e is for a held strain, and d for a free crystal. Both change sign in the inverted crystal.", "The values leave out spin–orbit coupling.", "The remaining notes are on the crystal's structure and ground state.", "In an intermetallic compound, boride, carbide or silicide of a transition metal, the gap in r²SCAN can be too wide as well as too narrow."], "structure": {"cell": {"a": 5.797}, "sites": [["V", "4a", 0, 0, 0], ["Ir", "4c", 0.25, 0.25, 0.25], ["Ge", "4b", 0.5, 0.5, 0.5]], "relaxed_in": "r²SCAN", "starting_structure": "a calculated one from the Alexandria database"}, "values": {"largest_longitudinal_e_C_per_m2": 0.96, "largest_longitudinal_d_pC_per_N": 5.2, "largest_shear_d_pC_per_N": 9.1, "size_of_hydrostatic_d_pC_per_N": 0.0, "largest_longitudinal_g_mV_m_per_N": 14.9, "largest_thickness_coupling_k2_percent": 0.8, "largest_shear_thickness_coupling_k2_percent": 2.1, "largest_clamped_film_e31f_C_per_m2": 0.91, "largest_harvesting_figure_GPa": 2.4, "e_C_per_m2": {"e14": -0.83}, "d_pC_per_N": {"d14": -9.1}, "elastic_constants_GPa": {"C11": 277, "C12": 169, "C44": 91.3}}, "ground_state": {"method": "r²SCAN", "program": "dft", "energy_above_hull_meV_per_atom": 0, "magnetic_order": "none"}, "notes_on_the_results": {"notes": ["The longitudinal e is largest in size along [111], at −0.96 C/m². Of that, −0.91 comes from the electrons with the atoms held, and −0.05 from the atoms' shifts.", "A plate's most nearly longitudinal thickness vibration has a coupling k² of up to 0.8%, with the plate's normal along [111]. Along it, the static permittivity with the cell held is 38.9, and the stiffness against stretching is 327 GPa. A shear thickness vibration's k² is up to 2.1%, with the normal along [110]. Its motion is along (x, y, z) = (0.00, 0.00, 1.00), with an e of 0.83 C/m² in size and a stiffness at zero field of 91.3 GPa. The static permittivity along that normal is 38.9.", "In a film that its substrate holds in the plane, the transverse coefficient e₃₁,f, which is the charge on its faces for a stretch in the plane, is up to 0.91 C/m² in size, with the film's normal along (x, y, z) = (0.55, 0.55, 0.64). With that normal, e₃₁,f is +0.91 C/m² for a stretch along (x, y, z) = (0.71, −0.71, 0.00), against +0.85 for one across that. Of the +0.91, +0.87 comes from the electrons with the atoms held, and +0.04 from the atoms' shifts. The harvesting figure e₃₁,f²/ε is up to 2.4 GPa, with the normal along (x, y, z) = (0.55, 0.55, 0.63), where the film's relative permittivity is 39.2.", "In size, the largest longitudinal d is 5.2 pC/N, along [111]. The largest voltage coefficient g of a plate with electrodes on its faces, which is d over the free crystal's permittivity, both along its normal, is 14.9 mV m/N, along [111]. The largest shear coefficient of any cut is 9.1 pC/N in size, with the field along [001], and the shear in the plane normal to the field. The crystal isn't polar, so an equal pressure on all sides gives no polarisation."]}, "run_times": {"this_property": ["r²SCAN DFPT Γ-point phonons, permittivity and Born charges with their ground state (3 atoms, 432 k-points, further k-points of its own for the field's response): 16 s on 4 vCPUs (AMD EPYC).", "r²SCAN single point with Berry-phase polarisation, 3 runs (3 atoms, 8×8×8 k-mesh): 6 to 9 s each on 4 vCPUs (AMD EPYC), summing to 24 s.", "Together these used 2.7 vCPU-minutes."]}}